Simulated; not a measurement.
{"formula": "Sr3Ti2O7", "space_group": "I4/mmm", "property": "effective masses", "method": {"name": "r²SCAN without spin–orbit coupling or phonons, as the bare bands' conductivity masses, averaged over each edge's carriers at 300 K", "program": "The DFT code and BoltzTraP2 26.3.1", "known_error": "In our tests against HSE06 with spin–orbit coupling, r²SCAN's mean masses were 8% off for the electrons of 12 semiconductors and 13% off for the holes of nine, which were mostly too light."}, "notes": ["A carrier's mass is the harmonic mean over directions.", "The distance to the next band is the least at one k-point, among the states within 0.1 eV of the edge.", "Values are capped at 50 mₑ. A heavier mass is only rough, and the interpolation's noise can make it far too light.", "Coordinates of k are in the reciprocal axes of the conventional cell.", "The remaining notes are on the crystal's structure and ground state.", "The gap in r²SCAN is typically 20 to 30% too narrow, by our tests."], "values": {"electron_mass_mₑ": 0.67, "electron_masses_by_direction_mₑ": {"in the ab plane": 0.45, "along c": "over 50"}, "electron_density_of_states_mass_mₑ": 1.5, "effective_density_of_conduction_states_at_300_K_per_cm3": 4.7e+19, "conduction_bottom_at": "Γ", "distance_to_the_next_conduction_band_eV": 0.06, "hole_mass_mₑ": 2.3, "hole_masses_by_direction_mₑ": {"in the ab plane": 3.0, "along c": 1.5}, "hole_density_of_states_mass_mₑ": 3.7, "effective_density_of_valence_states_at_300_K_per_cm3": 1.8e+20, "valence_top_at": "zone-boundary point k = (0.5, 0.5, 0)", "distance_to_the_next_valence_band_eV": 0.0}, "structure": {"cell": {"a": 3.903, "c": 20.343}, "sites": [["Sr", "2a", 0, 0, 0], ["Sr", "4e", 0, 0, 0.1843], ["Ti", "4e", 0, 0, 0.4024], ["O", "2b", 0, 0, 0.5], ["O", "4e", 0, 0, 0.3065], ["O", "8g", 0, 0.5, 0.0961]], "relaxed_in": "r²SCAN", "starting_structure": "a measured one from the Crystallography Open Database"}, "ground_state": {"method": "r²SCAN", "program": "dft", "energy_above_hull_meV_per_atom": 0, "magnetic_order": "none"}, "notes_on_the_results": {"notes": ["Electrons, whose edge lies at Γ: 0.45 mₑ in the ab plane and 1400 along c, with a harmonic mean of 0.67. Their density-of-states mass, with all bands and valleys, is 1.52 mₑ. At the edge's own wavevector, the next band lies 0.07 eV higher. Among the states within 0.1 eV of the edge, that vertical distance falls to about 0.06 eV."]}, "run_times": {"this_property": ["r²SCAN single point with band energies, 2 runs (12 atoms, 64 k-points): 5 s (bands at 45 k-points) and 7 s (bands at 102 k-points) on 4 vCPUs (AMD EPYC).", "r²SCAN single point with band energies, 4 runs (12 atoms, 64 k-points): from 8 s (bands at 212 k-points) to 15 s (bands at 320 k-points) on 16 vCPUs, summing to 51 s.", "BoltzTraP2, band interpolation and Boltzmann transport (12 atoms, 6 bands, 547 irreducible k-points): 31 s on 4 vCPUs (AMD EPYC).", "Together these used 16 vCPU-minutes."]}}